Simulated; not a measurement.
{"formula": "Co3PdSe8", "space_group": "C2/m", "property": "electric field gradients and quadrupole couplings", "method": {"name": "r²SCAN+rVV10", "program": "dft", "known_error": "In our tests on 74 crystals, 83 quadrupole couplings of various elements lay typically 10% from the measured ones, and within 25% four times in five, though small ones can be far off."}, "notes": ["The gradients are for atoms at rest. Vzz is the tensor's principal value of largest size. A coupling is the size of eQVzz/h, for the isotope's tabulated quadrupole moment Q (Stone, IAEA, INDC(NDS)-0833, 2021). A site's number counts its element's sites in the structure's order."], "caution": "Some of these results are doubtful; see the notes after them.", "structure": {"cell": {"a": 10.052, "b": 7.091, "c": 7.899, "beta": 128.91}, "sites": [["Co", "2a", 0, 0, 0], ["Co", "4f", 0.25, 0.25, 0.5], ["Pd", "2b", 0, 0.5, 0], ["Se", "4i", 0.0474, 0, 0.3364], ["Se", "4i", 0.4486, 0, 0.6473], ["Se", "8j", 0.2109, 0.2381, 0.1727]], "relaxed_in": "r²SCAN+rVV10", "starting_structure": "a calculated one from the Alexandria database"}, "values": {"sites": {"Co1": {"Vzz_1e21_V_per_m2": 2.17, "asymmetry": 0.34, "Vzz_axis": "at 52° to its shortest bond (to Se)", "isotope": "59Co", "quadrupole_coupling_size_MHz": 22.0, "highest_NQR_line_MHz": 4.66}, "Co2": {"Vzz_1e21_V_per_m2": 2.28, "asymmetry": 0.11, "Vzz_axis": "at 45° to its shortest bond (to Se)", "isotope": "59Co", "quadrupole_coupling_size_MHz": 23.2, "highest_NQR_line_MHz": 4.96}, "Pd": {"Vzz_1e21_V_per_m2": null}, "Se1": {"Vzz_1e21_V_per_m2": 5.89, "asymmetry": 0.13}, "Se2": {"Vzz_1e21_V_per_m2": 11.5, "asymmetry": 0.52}, "Se3": {"Vzz_1e21_V_per_m2": 9.47, "asymmetry": 0.39}}}, "ground_state": {"method": "r²SCAN+rVV10", "program": "dft", "energy_above_hull_meV_per_atom": 42, "magnetic_order": "none"}, "notes_on_the_results": {"notes": ["In 10²¹ V/m², Vzz comes out as +1.97 (asymmetry 0.62) at Pd. That isn't given as a value, since it's what is left of large parts that cancel, on which our codes have disagreed.", "By Löwdin's projections, Co1's d orbitals hold 7.83 electrons, and dxy + dx²−y² − (dxz + dyz)/2 − dz² is +0.03, with z along the axis of Vzz; Co2's d orbitals hold 7.83 electrons, and dxy + dx²−y² − (dxz + dyz)/2 − dz² is +0.04, with z along the axis of Vzz. These counts move charge from anions to cations, so they compare only between sites with like neighbours, and to about 0.03 electron. A positive imbalance makes Vzz more positive, but uneven p orbitals, which aren't counted, often outweigh it.", "At Se1, Se2 and Se3, a coarser mesh of k-points may change the gradient by up to a quarter, or by 0.04 × 10²¹ V/m² where it is small."]}, "run_times": {"this_property": ["r²SCAN+rVV10 single point with electric field gradients, 2 runs (12 atoms): 22 s (392 k-points) and 34 s (864 k-points) on 16 vCPUs (Intel Xeon).", "r²SCAN+rVV10 single point (12 atoms, 392 k-points): 27 s on 16 vCPUs (Intel Xeon).", "Together these used 22 vCPU-minutes."]}}